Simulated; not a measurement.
{"formula": "Ag3SbS4", "space_group": "I-42m", "property": "surface energy and band edges", "of": {"face": "(0 0 1)", "termination": "half a plane of Ag, with 2 S at 1.49 Å beneath it as cut"}, "method": {"name": "r²SCAN on a slab, with HSE06 for the band edges that are marked so", "program": "dft", "known_error": "In our tests on ten faces, ionisation energies were on average 0.4 eV off in HSE06 and 0.8 in r²SCAN, and up to 1.1 and 1.7 too low (MgO), and seven faces' affinities 0.3 and 0.4 eV off on average, and up to 0.9 and 1.2; the surface energy is untested."}, "notes": ["The cut leaves half of one plane on each side, and a face that ends in a whole plane can have very different values.", "The cut breaks 11.8 Ag–S (2.54 Å) bonds per nm², for the two new faces together.", "The slab is bare and stoichiometric. A learned potential (PET-OMat) chose its cut and starting positions, from which r²SCAN relaxed it, with its middle held. A reconstruction may have been missed.", "The values leave out spin–orbit coupling.", "The remaining notes are on the crystal's structure and ground state.", "r²SCAN puts Cu's and Ag's filled d levels too high, so such a compound's gap is typically 0.6 to 1.1 eV too narrow, and can close."], "caution": "Some of these results are doubtful; see the notes after them.", "values": {"surface_energy_J_per_m2": 0.25, "ionisation_energy_eV": 5.46, "electron_affinity_eV": 4.96, "ionisation_energy_hse06_eV": 5.85, "electron_affinity_hse06_eV": 4.69, "gap_at_face_eV": 0.5, "tensile_surface_stress_averaged_over_directions_N_per_m": 0.2, "outer_atoms_move_out_from_slab_middle_A": {"Ag": -1.2}}, "structure": {"cell": {"a": 5.813, "c": 11.484}, "sites": [["Ag", "2a", 0, 0, 0], ["Ag", "4d", 0, 0.5, 0.25], ["Sb", "2b", 0, 0, 0.5], ["S", "8i", 0.2356, 0.2356, 0.3796]], "relaxed_in": "r²SCAN", "starting_structure": "a calculated one from the Open Quantum Materials Database", "slab": {"atoms": 32, "thickness_A": 23.0, "surface_cell": {"a": 5.81, "b": 5.81, "gamma": 90.0}}}, "ground_state": {"method": "r²SCAN", "program": "dft", "energy_above_hull_meV_per_atom": 14, "magnetic_order": "none"}, "notes_on_the_results": {"notes": ["Relaxing moves Ag atoms by up to 1.2 Å, so the values are of a face that has rearranged, and may no longer end as it was cut."]}, "run_times": {"this_property": ["The learned potential PET-OMat, first guess at the structure, which DFT may not use (8 atoms): 8 s on 4 vCPUs (Intel Xeon).", "The learned potential PET-OMat, screening and relaxations of candidate slabs, 3 runs (at most 128 atoms): from 62 s (1 face) to 5.5 min (13 faces) on 16 vCPUs, summing to 7.6 min.", "r²SCAN relaxation in a fixed cell, 5 runs (cell with vacuum): from 33 s (48 atoms, 8 k-points, 6 steps) to 96 s (48 atoms, 12 k-points, 8 steps) on 16 vCPUs, summing to 4.8 min.", "r²SCAN single point, 6 runs: from 11 s (24 atoms, 9 k-points, cell with vacuum) to 83 s (16 atoms, 88 k-points) on 4 vCPUs, summing to 5.1 min.", "r²SCAN single point, 8 runs: from 15 s (32 atoms, 16 k-points, cell with vacuum) to 7.2 min (96 atoms, 28 k-points, cell with vacuum) on 16 vCPUs, summing to 15 min.", "r²SCAN single point with band energies, 2 runs (cell with vacuum): 66 s (32 atoms, 25 k-points, bands at 28 k-points) and 2.5 min (48 atoms, 16 k-points, bands at 16 k-points) on 16 vCPUs (Intel Xeon).", "r²SCAN single point with band energies, 2 runs (8 atoms, bands at 1 k-point): 10 s (5×5×5 k-mesh) and 12 s (75 k-points) on 4 vCPUs (Intel Xeon).", "HSE06 single point with band energies (8 atoms, 75 k-points, bands at 4 k-points): 31 s on 16 vCPUs (Intel Xeon).", "HSE06 single point (24 atoms, 9 k-points, cell with vacuum): 70 s on 16 vCPUs (Intel Xeon).", "Together these used 9.0 vCPU-hours.", "These runs were for 4 cuts of its faces together."]}}